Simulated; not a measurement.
{"formula": "ScTi3N4", "space_group": "Cmmm", "property": "surface energy and work function", "of": {"face": "(2 0 1)", "termination": "ScTi3N4, with ScTi3N4 at 2.15 Å beneath it as cut"}, "method": {"name": "r²SCAN on a slab", "program": "dft", "known_error": "In our r²SCAN tests, work functions were 0.2 eV too low on average and up to 0.7 (37 faces of 16 crystals), and five elements' mean surface energies within 21% of measurement; compounds' are untested."}, "notes": ["The surface stress is rough: in our test on one face of a metal, it went from 0.8 to 1.9 N/m with the mesh and the thickness.", "The cut breaks 24.4 Ti–Ti (3.03 to 3.04 Å), 16.3 Sc–Ti (3.03 to 3.04 Å), 16.3 Ti–N (2.11 to 2.15 Å), 5.4 Sc–N (2.18 Å) and 2.7 Sc–Sc (3.03 Å) bonds per nm², for the two new faces together.", "The slab is bare and stoichiometric. A learned potential (PET-OMat) chose its cut and starting positions, from which r²SCAN relaxed it. A reconstruction may have been missed, and no other thickness was tried."], "values": {"surface_energy_J_per_m2": 1.46, "work_function_eV": 2.5, "tensile_surface_stress_averaged_over_directions_N_per_m": 4.1, "outer_atoms_move_out_from_slab_middle_A": {"N": 0.03, "Sc": 0.05, "Ti": -0.14}}, "structure": {"cell": {"a": 6.077, "b": 8.579, "c": 3.031}, "sites": [["Sc", "2a", 0, 0, 0], ["Ti", "2b", 0.5, 0, 0], ["Ti", "4f", 0.25, 0.25, 0.5], ["N", "4h", 0.2587, 0, 0.5], ["N", "4i", 0, 0.2541, 0]], "relaxed_in": "r²SCAN", "starting_structure": "a calculated one from the Alexandria database", "slab": {"atoms": 40, "thickness_A": 10.7, "surface_cell": {"a": 6.07, "b": 6.07, "gamma": 90.0}}}, "ground_state": {"method": "r²SCAN", "program": "dft", "energy_above_hull_meV_per_atom": 11, "magnetic_order": "none"}, "run_times": {"this_property": ["The learned potential PET-OMat, first guess at the structure, which DFT may not use (8 atoms): 8 s on 4 vCPUs (Intel Xeon).", "The learned potential PET-OMat, screening and relaxations of candidate slabs, 3 runs (at most 112 atoms): from 20 s (1 face) to 2.9 min (13 faces) on 16 vCPUs (AMD EPYC), summing to 4.2 min.", "r²SCAN relaxation in a fixed cell, 2 runs (cell with vacuum): 24 s (24 atoms, 72 k-points, 5 steps) and 81 s (48 atoms, 42 k-points, 6 steps) on 16 vCPUs (AMD EPYC).", "r²SCAN single point, 3 runs: from 21 s (16 atoms, 1,386 k-points) to 75 s (48 atoms, 99 k-points, cell with vacuum) on 16 vCPUs (AMD EPYC), summing to 2.2 min.", "r²SCAN single point, 2 runs (8 atoms): 21 s (2,511 k-points) and 41 s (2,592 k-points) on 4 vCPUs.", "r²SCAN single point (40 atoms, 81 k-points, cell with vacuum): 17 s on 16 vCPUs (AMD EPYC).", "r²SCAN relaxation in a fixed cell (40 atoms, 36 k-points, cell with vacuum, 5 steps): 15 s on 16 vCPUs (AMD EPYC).", "Together these used 2.4 vCPU-hours.", "These runs were for 3 cuts of its faces together."]}}